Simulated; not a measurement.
{"formula": "K3HgF6", "space_group": "P2_1/c", "property": "a calculation that gave no result", "of": {"calculation": "magnetocrystalline anisotropy", "settings": {"functional": "r2SCAN", "self-consistent": false}}, "method": {"name": "magnetocrystalline anisotropy, for the crystal as relaxed in r²SCAN", "program": "dft"}, "notes": ["The remaining notes are on the crystal's structure and ground state.", "r²SCAN can choose the wrong magnetic order, or give one to a crystal that really has none."], "caution": "The crystal's structure or ground state is in some doubt; see the notes after the results.", "structure": {"cell": {"a": 6.287, "b": 6.658, "c": 10.574, "beta": 124.18}, "sites": [["K", "2a", 0, 0, 0], ["K", "4e", 0.2145, 0.0584, 0.7419], ["Hg", "2d", 0.5, 0, 0.5], ["F", "4e", 0.1898, 0.1764, 0.4618], ["F", "4e", 0.2195, 0.7239, 0.4108], ["F", "4e", 0.4023, 0.0667, 0.2802]], "relaxed_in": "r²SCAN", "starting_structure": "a calculated one from the Alexandria database"}, "ground_state": {"method": "r²SCAN", "program": "dft", "energy_above_hull_meV_per_atom": 2, "magnetic_order": "ferromagnetic", "kind_of_order_is_decided_in_this_method": false}, "notes_on_the_results": {"notes": ["The anisotropy is not settled, since second variation comes out unstable, and self-consistent runs alone aren't made for an order of so low a symmetry. The finest k-mesh has 54 points, with a smearing of 0.05 eV. An unstable response may be the method's fault, or the calculated collinear order may be no minimum.", "The remaining notes are on the crystal's structure and ground state.", "The magnetic order is undecided, since the lowest states are too close to rank with confidence.", "The gap depends on the order: in r²SCAN and on the same k-points, another state, with opposed spins and no net moment, has a gap that is 0.10 eV wider.", "In r²SCAN, a gap as narrow as this crystal's is often half the real one, or less."]}, "run_times": {"this_calculation": ["r²SCAN single point with force-theorem magnetic anisotropy, stopped by an error, 3 runs (20 atoms, 54 k-points, spin-polarised): 39 to 83 s each on 16 vCPUs, summing to 2.9 min.", "r²SCAN single point (20 atoms, 54 k-points, spin-polarised): 17 s on 16 vCPUs (AMD EPYC).", "pymatgen, Ewald sums of magnetic dipoles: 1 s on 4 vCPUs (AMD EPYC).", "Together these used 50 vCPU-minutes."]}}